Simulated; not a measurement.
{"formula": "Li2Cu5Si4O14", "space_group": "P-1", "property": "relaxed structure and formation energy", "method": {"name": "r²SCAN", "program": "dft", "known_error": "On oxides and halides in our tests, it missed measured formation enthalpies by 0.07 eV per atom and volumes by 1% on average. Its competing phases and elements may have used any of our builds. Put on one zero, their energies agreed within 0.13 meV per atom in nine of ten, but about one magnetic run in fifty ended in another state."}, "notes": ["A learned potential took the relaxation's first steps, and DFT finished it. No distortion of lower symmetry was looked for, except any that an order of spins or orbitals brings, so the crystal may be unstable against one.", "The hull is built from a list of measured and predicted phases of these elements, in the same method. Most of those were relaxed by a learned potential and then loosely by DFT, which in a few left the potential's cell as it was.", "In our tests the cohesive energies of 22 transition metals missed by 0.4 eV per atom on average, and a compound carries its elements' errors in proportion.", "A label such as Cu1 counts that element's sites, in the structure's order.", "The formation energy is relative to bcc Li, fcc Cu, diamond Si and O₂ molecules.", "Our list of phases has no other structure of this formula, so none was compared.", "Its gap is called direct or indirect in the zone of the magnetic cell, which is twice as large as the crystal's primitive cell and folds its bands.", "r²SCAN can choose the wrong magnetic order, or give one to a crystal that really has none."], "caution": "Some of these results are doubtful; see the notes after them.", "structure": {"cell": {"a": 5.455, "b": 7.409, "c": 7.764, "alpha": 114.82, "beta": 90.16, "gamma": 106.26}, "sites": [["Li", "2i", 0.2341, 0.1097, 0.4483], ["Cu", "1a", 0, 0, 0], ["Cu", "2i", 0.0799, 0.3888, 0.8147], ["Cu", "2i", 0.3328, 0.4238, 0.2868], ["Si", "2i", 0.1997, 0.7853, 0.5975], ["Si", "2i", 0.4961, 0.2277, 0.8589], ["O", "2i", 0.0312, 0.1854, 0.2661], ["O", "2i", 0.1046, 0.8241, 0.4214], ["O", "2i", 0.2091, 0.6495, 0.0394], ["O", "2i", 0.2893, 0.5824, 0.5459], ["O", "2i", 0.3025, 0.2272, 0.018], ["O", "2i", 0.4098, 0.3366, 0.7324], ["O", "2i", 0.4643, 0.9831, 0.7165]], "relaxed_in": "r²SCAN", "before_relaxation": {"source": "a measured one from the Crystallography Open Database", "space_group": "P-1", "cell": {"a": 5.455, "b": 7.404, "c": 7.754, "alpha": 114.64, "beta": 90.52, "gamma": 106.27}, "sites": [["Li", "2i", 0.2448, 0.1143, 0.4513], ["Cu", "1a", 0, 0, 0], ["Cu", "2i", 0.0816, 0.3874, 0.8168], ["Cu", "2i", 0.3383, 0.4212, 0.2877], ["Si", "2i", 0.2009, 0.7852, 0.5989], ["Si", "2i", 0.4979, 0.2277, 0.8612], ["O", "2i", 0.0273, 0.1876, 0.2638], ["O", "2i", 0.1041, 0.82, 0.4215], ["O", "2i", 0.2078, 0.6523, 0.0387], ["O", "2i", 0.2953, 0.5854, 0.5473], ["O", "2i", 0.3053, 0.2251, 0.0175], ["O", "2i", 0.4114, 0.3394, 0.7385], ["O", "2i", 0.4647, 0.984, 0.7166]]}}, "values": {"formation_energy_eV_per_atom": -2.011, "energy_above_hull_meV_per_atom": 42, "cohesive_energy_eV_per_atom": 5.25, "band_gap_eV": 1.61, "gap_is_direct": false, "least_direct_gap_eV": 1.65, "density_g_per_cm3": 4.1, "volume_Å3_per_atom": 10.83, "magnetic_order": "antiferromagnetic", "kind_of_order_is_decided_in_this_method": true, "net_moment_μB_per_formula_unit": 0.0, "dimensions_of_bonding": 3, "is_polar": false, "nearest_neighbours_Å": {"Si–O": 1.6, "Cu–O": 1.88, "Li–O": 1.95}, "neighbours": {"Li": "5 O at 1.95 to 2.19 Å [distorted LiO₅ trigonal bipyramid]", "Cu1 and Cu2": "4 O at 1.88 to 2.00 Å [CuO₄, with angles of 80 to 180°]", "Cu3": "5 O (4 at 1.91 to 2.00 and 1 at 2.46 Å) [distorted CuO₅ square pyramid]", "Si1 and Si2": "4 O at 1.60 to 1.66 Å [SiO₄ tetrahedron, angles 103 to 118°]", "O1 and O6": "1 Si at 1.65 Å, 2 Cu at 1.92 to 2.00 Å and 1 Li at 2.13 to 2.14 Å", "O2": "1 Si at 1.62 Å, 1 Cu at 1.88 Å and 2 Li at 1.95 and 2.19 Å", "O3 and O5": "1 Si at 1.62 to 1.63 Å and 2 Cu at 1.92 to 1.97 Å", "O4": "1 Si at 1.60 Å and 2 Cu at 1.91 and 2.46 Å", "O7": "2 Si at 1.64 and 1.66 Å (130° apart) and 1 Li at 2.17 Å"}, "shortest_distances_of_other_pairs_Å": {"Li–Si": 2.76, "Cu–Si": 2.92, "Li–Li": 2.93, "Cu–Cu": 2.93, "Si–Si": 2.98, "Li–Cu": 3.01}, "lowest_mixture_of_other_formulas": [{"formula": "CuO", "space_group": "C2/c", "share_of_atoms": 0.4, "formation_energy_eV_per_atom": -0.771, "structure_is_from": "the Materials Project"}, {"formula": "Li2Si2O5", "space_group": "Ccc2", "share_of_atoms": 0.36, "formation_energy_eV_per_atom": -2.833, "structure_is_from": "the Materials Project"}, {"formula": "SiO2", "space_group": "P3_221", "share_of_atoms": 0.24, "formation_energy_eV_per_atom": -3.021, "structure_is_from": "the Materials Project"}], "energy_above_that_mixture_meV_per_atom": 42}, "measured": ["Measured at an unlisted temperature: a = 5.455 Å, b = 7.404 Å, c = 7.754 Å, α = 114.64°, β = 90.52° and γ = 106.27° (Kawamura et al., Acta Crystallographica B, 1978; COD 9016702). The relaxed volume is 0.1% larger. In the measured cell, the relaxed fractional coordinates put every atom within 0.06 Å of its measured place.", "Measured: volume 10.82 Å³/atom (diffraction)."], "notes_on_the_results": {"notes": ["Through its 5 O, Li shares edges with 1 Li, 1 Cu and 1 Si, and corners with 4 Cu and 4 Si. Through its 4 O, Cu1 shares edges with 2 Cu, and corners with 2 Li and 4 Si. Through its 4 O, Cu2 shares edges with 1 Li and 1 Cu, and corners with 1 Li, 1 Cu (Cu–O–Cu 114°) and 4 Si. Through its 5 O, Cu3 shares edges with 2 Cu, and corners with 2 Li, 1 Cu (Cu–O–Cu 114°) and 5 Si. Through its 4 O, Si1 shares an edge with 1 Li, and corners with 2 Li, 5 Cu and 1 Si (Si–O–Si 130°). Through its 4 O, Si2 shares corners with 2 Li, 6 Cu and 1 Si (Si–O–Si 130°).", "Without a U, the gap in r²SCAN of a compound with moments on an open d shell can be several times too narrow."]}, "run_times": {"relaxation_and_ground_state": ["The learned potential PET-MAD, first guess at the structure, which DFT may not use (25 atoms): 14 s on 4 vCPUs (Intel Xeon).", "r²SCAN single point, 47 runs (spin-polarised): from 8 s (25 atoms, 48 k-points, light settings) to 77 s (50 atoms, 80 k-points) on 16 vCPUs (AMD EPYC), summing to 14 min.", "r²SCAN single point (25 atoms, 36 k-points, light settings): 13 s on 4 vCPUs (AMD EPYC).", "r²SCAN relaxation, 4 runs (spin-polarised): from 17 s (25 atoms, 36 k-points, 6 steps) to 66 s (50 atoms, 18 k-points, 5 steps) on 16 vCPUs (AMD EPYC), summing to 2.2 min.", "r²SCAN single point with band energies, 3 runs (50 atoms, 80 k-points, spin-polarised): from 84 s (bands at 60 k-points) to 2.0 min (bands at 89 k-points) on 16 vCPUs (AMD EPYC), summing to 4.9 min.", "Together these used 5.5 vCPU-hours."]}}